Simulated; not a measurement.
{"formula": "K2CeBr2Cl4", "space_group": "C2/m", "property": "band gap", "method": {"name": "HSE06, without phonons or spin–orbit coupling, but for the values that name the coupling", "program": "dft", "known_error": "In our three tests on gaps that end in an empty f level, HSE06 without spin–orbit coupling lay 0 to 1.1 eV above the measured optical gap."}, "notes": ["HSE06's band edges were sought on its k-mesh, at points where the ground state's bands lie at or near their edges, and where its own levels pointed to a narrower gap. So a place that symmetry doesn't fix is usually taken from those bands, and is only rough.", "The change that spin–orbit coupling makes to the gap is from HSE06 made self-consistent with it.", "Coordinates of k are in the reciprocal axes of the conventional cell."], "structure": {"cell": {"a": 12.999, "b": 7.191, "c": 7.45, "beta": 126.02}, "sites": [["K", "4i", 0.241, 0, 0.7733], ["Ce", "2a", 0, 0, 0], ["Br", "4i", 0.2566, 0, 0.3504], ["Cl", "8j", 0.0485, 0.2519, 0.8051]], "relaxed_in": "r²SCAN+rVV10", "starting_structure": "a calculated one, made by putting other elements into a structure from the Materials Project or the Crystallography Open Database and relaxing it with the learned potential PET-OMat"}, "values": {"band_gap_eV": 3.04, "gap_type": "indirect, but nearly direct", "valence_top_at": "near k = (0, 0.44, 0)", "conduction_bottom_at": "zone-boundary point k = (0, 0, 0.5)", "least_direct_gap_eV": 3.07, "least_direct_gap_at": "near k = (0, 0.44, 0)", "band_gap_with_spin_orbit_eV": 2.81, "gap_type_with_spin_orbit": "indirect", "valence_top_with_spin_orbit_at": "near k = (0.25, 0, −0.33)", "conduction_bottom_with_spin_orbit_at": "zone-boundary point k = (1, 0, 0)", "least_direct_gap_with_spin_orbit_eV": 2.86}, "ground_state": {"method": "r²SCAN+rVV10", "program": "dft", "energy_above_hull_meV_per_atom": 31, "band_gap_eV": 1.77, "magnetic_order": "none"}, "run_times": {"this_property": ["HSE06 single point with band energies, 2 runs (9 atoms, bands at 5 k-points): 33 s (16 k-points) and 74 s (36 k-points) on 16 vCPUs (Intel Xeon).", "r²SCAN+SOC single point with band energies (9 atoms, 3×3×3 k-mesh, with a search for the band edges over many further k-points): 4 s on 16 vCPUs (AMD EPYC).", "HSE06+SOC single point with band energies (9 atoms, 16 k-points, bands at 4 k-points): 2.2 min on 16 vCPUs (Intel Xeon).", "r²SCAN single point, 2 runs (9 atoms): 10 s (36 k-points) and 24 s (144 k-points) on 4 vCPUs (Intel Xeon).", "r²SCAN single point with band energies, 3 runs (9 atoms, 36 k-points): from 17 s (bands at 20 k-points) to 24 s (bands at 77 k-points) on 4 vCPUs (Intel Xeon), summing to 59 s.", "Together these used 71 vCPU-minutes."]}}